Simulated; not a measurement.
{"formula": "LaYTe3", "space_group": "Cmcm", "property": "point defect", "of": {"defect": "La on Y's site"}, "method": {"name": "HSE06 supercell at one k-point, with the atoms held where r²SCAN+rVV10 left them after a search in PBEsol, and corrected for its size", "program": "VASP 6.6.1, with our DFT code for the band gap and the permittivities, and pydefect 0.10.1 for the correction"}, "notes": ["Charges from +2 to −2 were calculated, in a supercell of 50 atoms whose images lie 10.9 Å apart. There, at one mean-value k-point, away from Γ, VASP relaxed 15 defect structures with PBEsol, and then, with r²SCAN+rVV10, the best at each charge that the defect held. A relaxation stops, often at its first step in the second functional, once it is predicted to gain under 4 meV more in the first or 8 meV in the second, and that gain is counted. One that runs out of steps may have up to 50 meV left. The size correction (after Kumagai and Oba) uses a static permittivity of 17 to 20 by axis.", "VASP then ran HSE06 on one of the defect's structures and on the perfect cell, with the atoms held. Those are the states that were stable in r²SCAN or might become so, with any other spin that lay lowest in PBEsol but that neither of the two could hold, and the hybrid hasn't tested any other charge. The valence-band top is the perfect cell's highest level, moved by r²SCAN's step from its k-point to the true top, and the gap of 0.6 eV is HSE06's by our DFT code. These values leave out spin–orbit coupling, which narrows the ground state's gap by 0.17 eV.", "An electron that might trap itself beside it wasn't sought. Only the nearest neighbours are listed, so longer bonds may be left out.", "The remaining notes are on the crystal's structure and ground state.", "With spin–orbit coupling a gap in r²SCAN+rVV10 is usually too narrow, so it needn't be nearer the real one than the gap without."], "caution": "Some of these results are doubtful; see the notes after them.", "values": {"host_band_gap_eV": 0.57, "stable_charges": [0], "transition_levels": []}, "structure": {"cell": {"a": 4.362, "b": 14.216, "c": 10.85}, "sites": [["La", "4c", 0, 0.25, 0.25], ["Y", "4a", 0, 0, 0], ["Te", "4c", 0, 0.9134, 0.25], ["Te", "8f", 0, 0.3549, 0.562]], "relaxed_in": "r²SCAN+rVV10", "starting_structure": "a calculated one from the Alexandria database"}, "ground_state": {"method": "r²SCAN+rVV10", "program": "our DFT code", "energy_above_hull_meV_per_atom": 5, "magnetic_order": "none"}, "notes_on_the_results": {"notes": ["The defect is neutral at every Fermi level, with no level found in the gap. No positive state was found to be stable in the gap. No negative state was found to be stable in the gap.", "Counting from the valence-band top, the study from r²SCAN+rVV10's energies, in the same gap, has no level in the gap.", "At a charge of 0, it has 6 Te at 3.08 to 3.17 Å, where Y had 6 Te at 2.98 to 3.08 Å.", "Where La has a partly filled d or f shell, its levels are less sure, since its structures and spins come from semilocal functionals, and a hybrid too can misplace such a shell. Much of the conduction-band bottom lies on La, whose 4f levels r²SCAN+rVV10 misplaces, so the defect's levels are less sure than usual.", "The remaining notes are on the crystal's structure and ground state.", "In r²SCAN+rVV10, a gap as narrow as this crystal's is often half the real one, or less."], "on_the_method": {"known_error": "This sort of defect wasn't checked systematically, but donors' levels deeper than 0.1 eV were 0.3 eV from measured ones on average, and anion vacancies' 0.5 eV."}}, "run_times": {"this_property": ["Our DFT code, r²SCAN single point, 2 runs (10 atoms): 12 s (48 k-points) and 18 s (108 k-points) on 4 vCPUs (AMD EPYC).", "Our DFT code, r²SCAN single point with band energies (10 atoms, 80 k-points, bands at 102 k-points): 14 s on 16 vCPUs (AMD EPYC).", "Our DFT code, r²SCAN single point with band energies (10 atoms, 80 k-points, bands at 19 k-points): 16 s on 4 vCPUs (AMD EPYC).", "Our DFT code, HSE06 single point with band energies (10 atoms, 48 k-points, bands at 1 k-point): 4.0 min on 16 vCPUs (AMD EPYC).", "Our DFT code, r²SCAN single point with band energies (10 atoms, 81 k-points, bands at 4 k-points): 12 s on 4 vCPUs (AMD EPYC).", "Our DFT code, r²SCAN DFPT Γ-point phonons, permittivity and Born charges with their ground state (10 atoms, 108 k-points, further k-points of its own for the field's response): 1.9 min on 16 vCPUs (AMD EPYC).", "pydefect, finite-size charge corrections, 12 runs: 2 to 3 s each on 4 vCPUs (AMD EPYC), summing to 33 s.", "Its runs, timed or not, include those on the perfect crystal, and the semilocal search for the defect's structures."]}}